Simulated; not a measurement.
{"formula": "SrNiPdIn5", "space_group": "Imm2", "property": "orbital make-up of the electronic states", "method": {"name": "r²SCAN, with Löwdin's projections of the states", "program": "our DFT code", "known_error": "In our tests on 61 crystals, our DFT code and VASP agreed within 0.05 eV on a centre and 1 point on a share nine times in ten, but another choice of orbitals often changes a share by 10 to 60% of itself, and typically moves a centre by 0.1 eV, or by 0.3 for an early metal's d and 0.7 for a metal's p."}, "notes": ["Our DFT code projects the states on free atoms' orbitals, made orthogonal by Löwdin's method, and our own script averages over energy, so counts and shares are approximate.", "A shell's centre is the mean energy of the middle 80% of its filled states, over all its element's atoms, and its marks are the means around their 10% and 90% points. Its count includes its share of the bonds, so a formally empty shell has one too.", "Energies are from the Fermi level, and states are counted down to −12 eV, or −17 for In 5s and In 5p. A shell may have gaps between its marks, so its centre is a mean and needn't be a level. Weight in a distant band can pull a mark far out, and the centre too.", "Densities of states are of both spins, and are converged to about 5%, except beside narrow peaks and in dips. Those at the Fermi level are averaged over about 0.1 eV, so beside a steep edge they take in its tail.", "The rest of the states lies in shells that aren't named, such as most elements' outer s, or in no orbital, as between the atoms. Most metals' empty p shells aren't projected on, so their neighbours' counts and shares take in part of that weight.", "The empty d shell of Sr is projected on for the shares, and not for the counts.", "The d shell of Sr is wide enough to take in part of the neighbours' states, so its weight at the Fermi level can be too high.", "These states are calculated without spin–orbit coupling, which would split In 5p."], "values": {"filled_shells": {"Ni 3d": {"electrons_per_atom": 9.0, "centre_eV": -1.66, "lower_mark_eV": -2.6, "upper_mark_eV": -0.8}, "Pd 4d": {"electrons_per_atom": 9.4, "centre_eV": -3.38, "lower_mark_eV": -4.6, "upper_mark_eV": -2.1}, "In 5s": {"electrons_per_atom": 1.1, "centre_eV": -5.63, "lower_mark_eV": -8.8, "upper_mark_eV": -1.8}, "In 5p": {"electrons_per_atom": 2.2, "centre_eV": -3.11, "lower_mark_eV": -7.3, "upper_mark_eV": -0.6}}, "states_at_the_fermi_level_per_eV_per_atom": 0.29, "mean_states_per_eV_per_atom_in_ranges_from_the_fermi_level": {"−1.5 to 0 eV": 0.67, "−0.3 to 0 eV": 0.36, "0 to 0.3 eV": 0.28, "0 to 1.5 eV": 0.31}, "shares_at_the_fermi_level_percent": {"In 5p": 52, "Ni 3d": 16, "Sr 4d": 11, "In 5s": 9, "Pd 4d": 6, "the rest": 6}, "states_at_the_fermi_level_per_eV_per_atom_of_its_element": {"Sr 4d": 0.25, "Ni 3d": 0.38, "Pd 4d": 0.14, "In 5s": 0.041, "In 5p": 0.24}}, "structure": {"cell": {"a": 4.354, "b": 7.823, "c": 10.748}, "sites": [["Sr", "2a", 0, 0, 0], ["Ni", "2b", 0, 0.5, 0.2354], ["Pd", "2b", 0, 0.5, 0.76], ["In", "2b", 0, 0.5, 0.0031], ["In", "4d", 0, 0.1898, 0.6557], ["In", "4d", 0, 0.2039, 0.345]], "relaxed_in": "r²SCAN", "starting_structure": "a calculated one from the Open Quantum Materials Database"}, "ground_state": {"method": "r²SCAN", "program": "our DFT code", "energy_above_hull_meV_per_atom": 33, "magnetic_order": "none"}, "notes_on_the_results": {"notes": ["Within 1.5 eV of the Fermi level the density of states, per eV and atom and averaged over about 0.1 eV, is highest (1.18) at −1.45 eV. It stays above half of that from −2.93 to −0.68 eV, which reaches beyond those 1.5 eV. Within 1.5 eV of the Fermi level it is lowest (0.27) at +1.35 eV."]}, "run_times": {"this_property": ["Our DFT code, r²SCAN single point with density of states, 2 runs (8 atoms, 9×9×9 k-mesh, 17×17×17 k-mesh for the density of states): 97 s to 2.0 min each on 16 vCPUs (AMD EPYC).", "Of these, the runs added for the analysis of the shells (methods run: r²SCAN) used 26 vCPU-minutes.", "Of these, the runs added for the analysis of the Fermi level (methods run: r²SCAN) used 33 vCPU-minutes.", "A calculation may also rest on runs that weren't added for it."]}}